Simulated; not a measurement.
{"subject": "Diffusion of one H adatom on Al(100)", "series": ["Adatoms on Al(100), in which the adatom changes", "H adatoms on metals' fcc (100) faces, in which the substrate's metal changes"], "substrate": "The cell has Al₈₀ and one adatom, in 11.28 × 11.28 Å at 90°, and is 23.5 Å high. It was cut from the fcc crystal (a = 3.990 Å in r²SCAN+rVV10), with close-packed rows along x, and its lowest 32 atoms are held. The clean slab was relaxed in each semilocal method, also from one random shake, which found nothing lower by over 0.02 eV. No other reconstruction was tried, whatever the real face does.", "method": {"r²SCAN+rVV10": "Plane-wave PAW in the DFT code, with a cutoff of 510 eV (the middle of a smooth one), 3 × 3 k-points centred on Γ, Gaussian smearing of 0.15 eV extrapolated to zero, and a dipole correction. Sites and saddles were run without spin, unless a test of each found a lower magnetic state. Each site and saddle is converged to 0.03 eV/Å on DFT's own forces, and each saddle's DFT curvature along its path is negative or nearly zero, unless a doubt says otherwise. Forces had an SCF tolerance of 1e-6 eV an atom, which is looser than the default. Each energy had the default, and the program's search for lower electronic states.", "PBEsol": "Converged in the same way at its own lattice constant (+0.6%), with a cutoff of 510 eV. r²SCAN+rVV10's points didn't give its barriers, so it had a search of its own, from those paths.", "RPBE": "Converged in the same way at its own lattice constant (+1.9%), with a cutoff of 510 eV. Its points began at r²SCAN+rVV10's, and it had no search of its own for other sites or paths.", "search": "The learned potential PET-MAD-S v1.6.0, corrected to this case's 15 r²SCAN+rVV10 points, proposed the structures. From 4 unlike places it found 2 sites and traced 2 paths between sites. Exchange with the surface's atoms isn't covered. Every energy here is DFT's, but which sites a saddle joins, and the stability of each point in other directions, rest on that corrected potential.", "left_out": "The energies have no zero-point or thermal part, and no spin–orbit coupling. The cell is neutral, and the surface has no defects but those named."}, "known_errors": ["Against 87 measured barriers on flat faces, mostly of metals, r²SCAN+rVV10's median error is 26% (0.08 eV), more often too high than too low, which misses our mark of 20%. Between cases that share an adatom or a substrate and differ by over 0.1 eV, it has the right order in 169 of 186 pairs, with a mean error of 47% of the mean difference. The measurements have errors too, and those of different laboratories sometimes differ severalfold. On the 67 that all three have, the median errors are 25% in r²SCAN+rVV10, 26% in PBEsol and 19% in RPBE.", "Against 26 measured adsorption energies of metal atoms, nearly all on metals, r²SCAN+rVV10's median error is 26% (0.53 eV; always guessing the measured median gives 15%), and it binds too strongly in 21. That misses our mark of 10%.", "A harder search from other starts, begun on another potential, was made for 24 random cases of this sort. It changed none of 31 barriers by over 0.03 eV, and 2 more had a value in only one of the searches. Rearranged structures are only met by chance, and it met one over 0.1 eV below the usual search's lowest in 1 of those cases. In one its lowest site was 1.6 eV (20%) higher.", "In 15 random cases on flat metals, two more layers with a finer k-mesh and more vacuum changed barriers by a mean of 0.01 eV (2% of their mean size) and at most 0.03 eV, and adsorption energies by a mean of 0.04 eV (1% or less of their mean size) and at most 0.14 eV. In 1 case the larger cell gave no barrier. In one more the two cells' lowest sites were unlike structures, 2.8 eV apart.", "In 11 random cases on flat metals, a wider cell changed barriers by a mean of 0.01 eV (3% of their mean size) and at most 0.07 eV, and adsorption energies by a mean of 0.04 eV (1% of their mean size) and at most 0.11 eV. In one more the two cells' lowest sites were unlike structures, 1.1 eV apart."], "meanings": "An adsorption energy is from the clean slab and the free atom, and is negative where the atom binds. A barrier for hopping is the highest saddle on the lowest route that was found from the adatom's lowest site to a copy of it, less that site's energy. A structure counts as rearranged, and not as a site, if an atom of the slab has left its place, or if the adatom lies over 2 Å below where it would touch the slab from above (by covalent radii).", "energies_eV": {"barrier for hopping, in the easiest direction": {"r²SCAN+rVV10": 0.264, "PBEsol": 0.209, "RPBE": 0.202}, "adsorption energy": {"r²SCAN+rVV10": -2.295, "PBEsol": -2.334, "RPBE": -2.143}}, "agreement_between_methods": ["The barrier for hopping spans 0.062 eV among these 3 methods, or 28% of their mean size.", "The adsorption energy spans 0.191 eV among these 3 methods, or 8% of their mean size.", "They agree on the sign of each energy that more than one of them gives."], "rates_per_second": {"about": "At 25, 100, 250 and 400 °C, for crossing one copy of that saddle from the site that its barrier counts from, by transition-state theory with no tunnelling or recrossing. Every method takes r²SCAN+rVV10's prefactors, which treat the adatom alone, on a held slab, as a quantum harmonic oscillator. The prefactors haven't been checked against measurements, and an error of 0.1 eV in a barrier changes a rate 49-fold at 25 °C and 5.6-fold at 400 °C.", "hopping, in the easiest direction": {"prefactor": "4.0e13, 3.8e13, 3.9e13, 4.0e13 (from vibrations of 14.2, 31.0 and 32.9 THz at the site, and 6.3 and 52.8 THz across the saddle)", "r²SCAN+rVV10": "1.4e9, 1.0e10, 1.1e11, 4.2e11", "PBEsol": "1.2e10, 5.8e10, 3.8e11, 1.1e12", "RPBE": "1.5e10, 7.2e10, 4.4e11, 1.2e12", "fastest_over_slowest": "11, 6.9, 4, 2.9"}}, "routes_in_r²SCAN+rVV10": {"barrier for hopping, in the easiest direction": "Routes of this height span the whole plane. On the corrected potential one of them has 2 moves, of 1.5 and 1.5 Å, and advances by (2.8, 0.0) Å."}, "sites_and_saddles_in_r²SCAN+rVV10": {"lowest site": {"place": "a bridge", "nearest_neighbours_A": "2 Al at 1.77", "height_over_the_clean_slab's_outermost_atom_A": 1.04, "most_displaced_atom_of_the_slab": "Al, by 0.03 Å", "adatom's_Hirshfeld_moment_muB": 0.0, "change_in_the_work_function_eV": -0.01, "atoms_around_the_adatom_A": "H 0.00 0.00 0.00; Al 1.43 0.00 -1.04; Al -1.43 0.00 -1.04; Al 1.42 -2.84 -1.05; Al -1.42 -2.84 -1.05; Al 1.42 2.84 -1.05; Al -1.42 2.84 -1.05; Al 0.00 -1.41 -3.07; Al 0.00 1.41 -3.07"}, "saddle of the hop": {"energy_over_the_lowest_site_eV": 0.264, "place": "0.4 Å from the site atop an atom", "nearest_neighbours_A": "1 Al at 1.60", "height_over_the_clean_slab's_outermost_atom_A": 1.52, "most_displaced_atom_of_the_slab": "Al, by 0.09 Å", "adatom's_Hirshfeld_moment_muB": 0.0, "change_in_the_work_function_eV": 0.07, "adatom's_rough_share_of_the_motion_along_the_path": 0.97, "atoms_around_the_adatom_A": "H 0.00 0.00 0.00; Al 0.02 0.40 -1.55; Al 0.02 -2.56 -1.54; Al -2.88 0.36 -1.55; Al 2.92 0.36 -1.55; Al 0.02 3.24 -1.55; Al -1.39 -1.06 -3.53; Al 1.43 -1.06 -3.53; Al -2.79 -2.46 -1.51; Al 2.83 -2.46 -1.51"}}, "in_the_other_searches": {"PBEsol": {"lowest site": {"place": "a bridge", "nearest_neighbours_A": "2 Al at 1.79", "size_of_the_adatom's_moment_muB": 0.0}, "saddle of the easiest hop": {"place": "0.7 Å from a fourfold hollow", "nearest_neighbours_A": "1 Al at 1.72", "size_of_the_adatom's_moment_muB": 0.0}}}, "clean_surface": {"work_function_eV": {"r²SCAN+rVV10": 4.42, "PBEsol": 4.35, "RPBE": 4.24}}, "free_atom": {"moment_muB": {"r²SCAN+rVV10": 1.0, "PBEsol": 1.0, "RPBE": 1.0}}, "run_times": ["r²SCAN+rVV10 relaxation of a bulk metal in the DFT code (1 atoms): 7 s on 8 vCPUs (AMD EPYC).", "r²SCAN+rVV10 relaxation of a clean slab (80 atoms): 103 s on 16 vCPUs (AMD EPYC).", "search for sites and paths on the learned potential PET-MAD-S v1.6.0 (81 atoms): 209 s on 8 vCPUs (AMD EPYC).", "r²SCAN+rVV10 single points that steer the search in the DFT code, 2 runs (81 atoms): 41 to 125 s each on 16 vCPUs (AMD EPYC 9755, Intel Xeon).", "search for sites and paths on the learned potential PET-MAD-S v1.6.0, corrected to the DFT points so far, 7 runs (81 atoms): 102 to 243 s each on 8 vCPUs (AMD EPYC, Intel Xeon).", "r²SCAN+rVV10 points that settle a minimum, and its search for lower states, in the DFT code, 2 runs (81 atoms): 173 to 294 s each on 16 vCPUs (AMD EPYC, Intel Xeon).", "r²SCAN+rVV10 points that settle a saddle, and its search for lower states, in the DFT code, 2 runs (81 atoms): 202 to 302 s each on 16 vCPUs (AMD EPYC, Intel Xeon).", "r²SCAN+rVV10 single point of a clean slab, with the search for lower states, in the DFT code (80 atoms): 321 s on 16 vCPUs (AMD EPYC 9755).", "r²SCAN+rVV10 states of a free atom in the DFT code (1 atoms): 43 s on 8 vCPUs (AMD EPYC).", "r²SCAN+rVV10 single points for the adatom's vibrations in the DFT code, 2 runs (81 atoms): 132 to 192 s each on 16 vCPUs (AMD EPYC 9755, Intel Xeon 6975P-C).", "PBEsol relaxation of a bulk metal in the DFT code (1 atoms): 5 s on 8 vCPUs (AMD EPYC).", "PBEsol relaxation of a clean slab, 2 runs (80 atoms): 9 to 56 s each on 16 vCPUs (AMD EPYC).", "PBEsol single point of a clean slab, with the search for lower states, in the DFT code (80 atoms): 217 s on 16 vCPUs (AMD EPYC 9755).", "PBEsol states of a free atom in the DFT code (1 atoms): 8 s on 8 vCPUs (AMD EPYC).", "PBEsol points that settle a minimum, and its search for lower states, in the DFT code, 2 runs (81 atoms): 95 to 251 s each on 16 vCPUs (AMD EPYC, Intel Xeon).", "PBEsol points that settle a saddle, and its search for lower states, in the DFT code, 2 runs (81 atoms): 81 to 127 s each on 16 vCPUs (AMD EPYC).", "PBEsol single points that steer the search in the DFT code (81 atoms): 46 s on 16 vCPUs (Intel Xeon 6975P-C).", "RPBE relaxation of a bulk metal in the DFT code (1 atoms): 6 s on 8 vCPUs (AMD EPYC).", "RPBE relaxation of a clean slab, 2 runs (80 atoms): 12 to 65 s each on 16 vCPUs (AMD EPYC).", "RPBE single point of a clean slab, with the search for lower states, in the DFT code (80 atoms): 204 s on 16 vCPUs (AMD EPYC 9755).", "RPBE states of a free atom in the DFT code (1 atoms): 10 s on 8 vCPUs (AMD EPYC).", "RPBE points that settle a minimum, and its search for lower states, in the DFT code, 2 runs (81 atoms): 138 to 178 s each on 16 vCPUs (AMD EPYC, Intel Xeon).", "RPBE points that settle a saddle, and its search for lower states, in the DFT code (81 atoms): 202 s on 16 vCPUs (Intel Xeon)."]}